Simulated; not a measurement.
{"formula": "Y6MgSi2S14", "space_group": "P3", "property": "orbital make-up of the electronic states", "method": {"name": "r²SCAN, with Löwdin's projections of the states", "program": "our DFT code", "known_error": "In our tests on 61 crystals, our DFT code and VASP agreed within 0.05 eV on a centre and 1 point on a share nine times in ten, but another choice of orbitals often changes a share by 10 to 60% of itself, and typically moves a centre by 0.1 eV, or by 0.3 for an early metal's d and 0.7 for a metal's p."}, "notes": ["Our DFT code projects the states on free atoms' orbitals, made orthogonal by Löwdin's method, and our own script averages over energy, so counts and shares are approximate.", "A shell's centre is the mean energy of the middle 80% of its filled states, over all its element's atoms, and its marks are the means around their 10% and 90% points. Its count includes its share of the bonds, so a formally empty shell has one too.", "Energies are from the valence-band top, and states are counted down to −17 eV. A shell may have gaps between its marks, so its centre is a mean and needn't be a level. Weight in a distant band can pull a mark far out, and the centre too.", "The shares of the highest filled and the lowest empty state are means over any states that are degenerate with them. Those within 0.3 eV can differ, since a flatter band nearby can outweigh that state.", "The rest of the states lies in shells that aren't named, such as most elements' outer s, or in no orbital, as between the atoms. Most metals' empty p shells aren't projected on, so their neighbours' counts and shares take in part of that weight.", "The d shell of Y is wide enough to take in part of the neighbours' states, so its weight in the filled states can be too high.", "The remaining notes are on the crystal's structure and ground state.", "The gap in r²SCAN is typically 20 to 30% too narrow, by our tests."], "structure": {"cell": {"a": 9.882, "c": 5.663}, "sites": [["Y", "3d", 0.1291, 0.3574, 0], ["Y", "3d", 0.3589, 0.2297, 0.5063], ["Mg", "1a", 0, 0, 0.282], ["Si", "1b", "1/3", "2/3", 0.4109], ["Si", "1c", "2/3", "1/3", 0.9195], ["S", "1b", "1/3", "2/3", 0.7812], ["S", "1c", "2/3", "1/3", 0.2891], ["S", "3d", 0.0905, 0.2504, 0.5258], ["S", "3d", 0.107, 0.5846, 0.2632], ["S", "3d", 0.2502, 0.1575, 0.0425], ["S", "3d", 0.5222, 0.1073, 0.77]], "relaxed_in": "r²SCAN", "starting_structure": "a calculated one from the Materials Project"}, "values": {"filled_shells": {"Y 4d": {"electrons_per_atom": 1.7, "centre_eV": null, "lower_mark_eV": null, "upper_mark_eV": -0.9}, "Si 3p": {"electrons_per_atom": 2.2, "centre_eV": null, "lower_mark_eV": null, "upper_mark_eV": -2.6}, "S 3p": {"electrons_per_atom": 4.8, "centre_eV": -2.17, "lower_mark_eV": -4.5, "upper_mark_eV": -0.5}}, "shares_within_0.3_eV_of_the_valence_band_top_percent": {"S 3p": 91, "Y 4d": 6, "the rest": 3}, "shares_within_0.3_eV_of_the_conduction_band_bottom_percent": {"Y 4d": 80, "S 3p": 6, "Si 3p": 2, "the rest": 12}, "shares_of_the_highest_filled_state_percent": {"S 3p": 95, "Y 4d": 2, "the rest": 3}, "shares_of_the_lowest_empty_state_percent": {"Y 4d": 80, "S 3p": 4, "Si 3p": 3, "the rest": 12}}, "ground_state": {"method": "r²SCAN", "program": "our DFT code", "energy_above_hull_meV_per_atom": 0, "magnetic_order": "none"}, "notes_on_the_results": {"notes": ["Part of Y 4d lies far down, among the s bands, which pull its lower mark down to −11.7 eV, and can pull its centre too, which comes out at −3.35 eV, so neither is given as a value.", "Part of Si 3p lies far down, among the s bands, which pull its lower mark down to −12.6 eV, and can pull its centre too, which comes out at −6.96 eV, so neither is given as a value."]}, "run_times": {"this_property": ["Our DFT code, r²SCAN single point with density of states (23 atoms, 45 k-points, 490-point k-mesh for the density of states): 4.4 min on 16 vCPUs (Intel Xeon)."]}}